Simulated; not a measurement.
{"formula": "LaPd2Al3", "space_group": "P6/mmm", "property": "phonon spectrum", "method": {"name": "harmonic phonons by finite displacements in r²SCAN", "program": "The DFT code for the forces and phonopy 4.13 for the interpolation, with our own scripts for the force constants and sums", "known_error": "In our tests on crystals that r²SCAN makes metals without moments, the entropy at 298 K was typically 2% from the measured one and at worst 13% too low (13 crystals), the highest optical frequency at Γ, without any longitudinal shift, typically 4% and at worst 14% (14), and the zone's boundary wasn't tested."}, "notes": ["The force constants are from frozen waves at 6 distinct wavevectors, on a superlattice that is at least 10 Å across.", "The electrons are smeared by 0.15 eV, which weakens any anomaly that comes from the Fermi surface.", "The sums over the modes are given whether or not the crystal survives to each temperature, and leave out anharmonicity, thermal expansion and the electrons' part.", "The k-points can move a metal's low modes far: in our tests a denser mesh raised one by half in one metal, and made a large imaginary one real in another.", "An instability that the Fermi surface causes between the calculated wavevectors could be missed, as could a weak one to a uniform strain.", "The Debye temperature is that of a Debye spectrum with the same mean frequency, and can lie far from the usual one, which rests on the sound waves.", "The dispersion's lines are in the reciprocal axes of the conventional cell, and run from Γ up to the wave that doubles the primitive cell. A point with * is interpolated, which is least sure for the lowest branches, and can make a real mode imaginary."], "caution": "The crystal's structure or ground state is in some doubt; see the notes after the results.", "structure": {"cell": {"a": 5.499, "c": 4.258}, "sites": [["La", "1a", 0, 0, 0], ["Pd", "2c", "1/3", "2/3", 0], ["Al", "3g", 0.5, 0, 0.5]], "relaxed_in": "r²SCAN", "starting_structure": "a measured one from the Crystallography Open Database"}, "values": {"has_imaginary_modes": false, "highest_frequency_cm-1": 404, "optical_frequencies_at_gamma_cm-1": [113, 113, 120, 125, 125, 128, 161, 161, 172, 249, 249, 263, 281, 281, 395], "frequencies_at_zone_boundary_cm-1": {"M": [74, 86, 90, 92, 93, 96, 115, 124, 125, 158, 199, 210, 246, 251, 258, 260, 298, 354], "L": [82, 86, 90, 93, 96, 102, 119, 123, 126, 157, 197, 202, 242, 256, 265, 288, 295, 358], "A": [88, 88, 88, 95, 95, 126, 131, 131, 139, 143, 143, 170, 253, 253, 288, 288, 303, 404]}, "dispersion_cm-1": {"(ζ, 0, 0)": {"ζ = 0": [0, 0, 0, 113, 113, 120, 125, 125, 128, 161, 161, 172, 249, 249, 263, 281, 281, 395], "ζ = 1/8*": [26, 27, 42, 109, 110, 118, 124, 125, 126, 163, 167, 172, 249, 250, 263, 277, 283, 390], "ζ = 1/4*": [48, 52, 73, 101, 104, 114, 121, 123, 125, 163, 180, 183, 250, 253, 262, 267, 287, 378], "ζ = 3/8*": [65, 73, 88, 92, 99, 105, 116, 123, 125, 160, 192, 201, 250, 254, 256, 261, 294, 363], "ζ = 1/2": [74, 86, 90, 92, 93, 96, 115, 124, 125, 158, 199, 210, 246, 251, 258, 260, 298, 354]}, "(ζ, ζ, 0)": {"ζ = 0": [0, 0, 0, 113, 113, 120, 125, 125, 128, 161, 161, 172, 249, 249, 263, 281, 281, 395], "ζ = 1/6*": [54, 59, 79, 100, 100, 112, 119, 123, 125, 168, 173, 194, 250, 254, 262, 262, 290, 373], "ζ = 1/4*": [71, 82, 87, 93, 93, 105, 110, 125, 125, 169, 180, 215, 244, 251, 257, 261, 305, 351], "ζ = 1/3*": [82, 82, 89, 92, 99, 100, 100, 126, 126, 177, 177, 223, 236, 252, 259, 259, 327, 327], "ζ = 1/2": [74, 86, 90, 92, 93, 96, 115, 124, 125, 158, 199, 210, 246, 251, 258, 260, 298, 354]}, "(0, 0, ζ)": {"ζ = 0": [0, 0, 0, 113, 113, 120, 125, 125, 128, 161, 161, 172, 249, 249, 263, 281, 281, 395], "ζ = 1/8*": [30, 30, 53, 110, 110, 116, 125, 125, 127, 159, 159, 172, 249, 249, 267, 282, 282, 396], "ζ = 1/4": [57, 57, 91, 104, 104, 112, 126, 127, 127, 154, 154, 171, 250, 250, 280, 284, 284, 399], "ζ = 3/8*": [79, 79, 91, 98, 98, 126, 129, 129, 130, 147, 147, 170, 252, 252, 287, 287, 296, 402], "ζ = 1/2": [88, 88, 88, 95, 95, 126, 131, 131, 139, 143, 143, 170, 253, 253, 288, 288, 303, 404]}}, "density_of_states": {"bin_width_cm-1": 25, "percent_of_modes": [0, 1, 4, 21, 15, 9, 8, 6, 3, 3, 16, 7, 2, 1, 3, 2, 0]}, "mean_frequency_cm-1": 175, "mean_frequency_by_element_cm-1": {"La": 109, "Pd": 106, "Al": 243}, "debye_temperature_of_the_mean_frequency_K": 336, "widest_gap_cm-1": 7, "branch_groups": [{"branches": 12, "range_cm-1": [0, 223], "kinetic_energy_percent": {"Pd": 48, "Al": 27, "La": 25}}, {"branches": 6, "range_cm-1": [230, 404], "kinetic_energy_percent": {"Al": 96}}], "zero_point_energy_meV_per_atom": 32.6, "vibrational_free_energy_meV_per_atom": {"50 K": 32, "100 K": 28, "200 K": 10, "298 K": -20, "600 K": -153, "1000 K": -388}, "vibrational_entropy_J_per_K_mol_atoms": {"50 K": 3.4, "100 K": 11.2, "200 K": 24.2, "298 K": 33.2, "600 K": 50.0, "1000 K": 62.6}, "isochoric_heat_capacity_J_per_K_mol_atoms": {"50 K": 7.4, "100 K": 15.4, "200 K": 21.5, "298 K": 23.2, "600 K": 24.5, "1000 K": 24.8}, "isochoric_specific_heat_at_298_K_J_per_g_K": 0.322, "mean_on_site_force_constant_N_per_m": {"La": 106, "Pd": 79, "Al": 101}, "rms_displacement_along_one_axis_at_298_K_Å": {"La": 0.077, "Pd": 0.089, "Al": 0.086}, "rms_displacement_along_one_axis_at_0_K_Å": {"La": 0.035, "Pd": 0.04, "Al": 0.054}, "rms_displacement_by_axis_at_298_K_Å": {"La": {"c": 0.081, "perpendicular to c": 0.075}, "Pd": {"c": 0.078, "perpendicular to c": 0.094}, "Al": {"c": 0.082, "perpendicular to c": 0.087}}}, "ground_state": {"method": "r²SCAN", "program": "dft", "energy_above_hull_meV_per_atom": 0, "magnetic_order": "none"}, "notes_on_the_results": {"notes": ["The zone's boundary is listed only where a wave doubles the cell. The softest mode there has 64% of its kinetic energy on Pd and 36% on La, and moves the atoms mostly perpendicular to c.", "The remaining notes are on the crystal's structure and ground state.", "Learned potentials relaxed some other structures of this formula and put them higher, and DFT didn't calculate them, so one may still be lower."]}, "run_times": {"this_property": ["r²SCAN single point (6 atoms, 1,200 k-points): 11 s on 4 vCPUs (AMD EPYC).", "r²SCAN single point, 20 runs: from 18 s (6 atoms, 1,200 k-points) to 2.2 min (24 atoms, 300 k-points) on 16 vCPUs (AMD EPYC), summing to 17 min.", "phonopy, phonon spectrum and thermal properties from given force constants (6 atoms): 2 s on 4 vCPUs (Intel Xeon).", "phonopy, phonon density of states from given force constants (6 atoms): 2 s on 4 vCPUs (Intel Xeon).", "phonopy, phonon dispersion from given force constants (6 atoms): 1 s on 4 vCPUs (Intel Xeon).", "Together these used 4.5 vCPU-hours."]}}